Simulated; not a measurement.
{"formula": "Cr3O4", "space_group": "I4_1/amd", "property": "altermagnetism and spin splitting", "method": {"name": "r²SCAN+U (U = 1 eV on Cr)", "program": "dft", "known_error": "Its classing of a given order agreed with a second analysis for all 137 antiferromagnets in our tests, and r²SCAN overstated the largest splitting by 40% in the one metal that we set against photoemission (Yang et al., arXiv:2405.12575)."}, "notes": ["These values belong to the calculated collinear order, which may well not be the real one, and another order would have others.", "The remaining notes are on the crystal's structure and ground state.", "In our tests on oxides, the gap in r²SCAN with a U missed measured ones by 0.5 eV on average, and was about as often too wide as too narrow.", "r²SCAN+U can choose the wrong magnetic order, or give one to a crystal that really has none."], "caution": "The crystal's structure or ground state is in some doubt; see the notes after the results.", "values": {"is_altermagnet": true, "largest_spin_moment_within_a_sphere_μB": 3.02, "wave_type": "d", "mean_splitting_in_the_top_1_eV_of_filled_states_eV": 0.031, "mean_splitting_in_the_bottom_1_eV_of_empty_states_eV": 0.054, "largest_splitting_in_those_filled_states_eV": 0.147, "is_clearly_below_other_sorts_of_order": null, "best_other_order_less_best_altermagnet_meV_per_magnetic_atom": 5.4}, "structure": {"origin_choice": 2, "cell": {"a": 6.201, "c": 7.571}, "sites": [["Cr", "4a", 0, 0.75, 0.125], ["Cr", "8d", 0, 0, 0.5], ["O", "16h", 0, 0.0443, 0.2391]], "relaxed_in": "r²SCAN+U (U = 1 eV on Cr)", "starting_structure": "a calculated one from the Open Quantum Materials Database"}, "ground_state": {"method": "r²SCAN+U", "program": "dft", "energy_above_hull_meV_per_atom": 81, "magnetic_order": "antiferromagnetic", "kind_of_order_is_decided_in_this_method": false}, "notes_on_the_results": {"notes": ["In the calculated order, spins are opposed in all of the Cr2–Cr2 pairs at 2.90 Å and in none at 3.10 Å. An element's sites are numbered as they come in the structure. The real crystal's pattern can be another.", "It is an altermagnet, of d-wave type. No translation or inversion takes one spin's atoms to the other's, but a fourfold screw rotation does. So the two spins' bands are split, with a sign that changes across two surfaces through Γ. Of the orders that were searched, the best that isn't an altermagnet lies 5.4 meV per Cr higher. An order that alternates from cell to cell is no altermagnet. For each of the 3 distinct ways to double the cell, the one that is most like this order was also run, with no atom moved from this order's own relaxed structure. The lowest of those, which alternates across the (110) planes, lies 15 meV per Cr higher. The energy that is given for the best other order counts the lowest of the doubled cells too.", "The splittings leave out spin–orbit coupling, and are between each band and the same band of the other spin at its k-point. A mean splitting is over a mesh of 1,009 k-points that is skewed to keep off the planes where symmetry allows no splitting. The largest splitting found in the top 1 eV of the filled states is 0.15 eV, between −0.16 and −0.01 eV from the valence top, at a point near k = (0.43, 0, 0.43). Bands are paired in order of energy, which understates a splitting where they cross. Here k is in the reciprocal axes of the conventional cell.", "The remaining notes are on the crystal's structure and ground state.", "The lowest calculated mixture of competing phases rests on the fitted energy of Cr, with which that metal's compounds are usually off by 0.1 eV for each of its atoms, and seldom by over 0.3. Alloys and other metal-rich compounds of Cr are left out in r²SCAN+U, and one of them might lower the mixture.", "The magnetic order is undecided, since the states that were compared may fill their orbitals differently.", "In its magnetic order, a distortion shifts atoms by up to 0.03 Å, which is averaged out in the structure that is given."]}, "run_times": {"this_property": ["r²SCAN+U single point with band energies (14 atoms, 7×7×7 k-mesh, bands at 504 k-points, spin-polarised): 61 s on 16 vCPUs (AMD EPYC).", "r²SCAN+U single point (14 atoms, 128 k-points, spin-polarised): 21 s on 4 vCPUs (AMD EPYC).", "r²SCAN+U single point, 3 runs (28 atoms, 64 k-points, spin-polarised): 24 to 41 s each on 16 vCPUs (AMD EPYC), summing to 91 s.", "Together these used 42 vCPU-minutes."]}}